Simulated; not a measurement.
{"property": "energy of a planar fault", "host": "ZnSe", "host_structure": "zinc-blende", "fault": "shifted antiphase boundary on (1 1 0)", "series": ["The shifted antiphase boundary on (1 1 0) in zinc-blende crystals", "Planar faults in zinc-blende ZnSe"], "definition": "The energy is the excess over the perfect crystal, for each unit of the fault's area. The two elements change places across the boundary, and one side is shifted by 1/4[1 -1 2], so that as built no like atoms bond. As it relaxed, its two sides moved 0.7 Å sideways from the ideal structure's.", "method": "r²SCAN, with plane waves and PAW, in a periodic cell of 60 atoms with no vacuum, and two boundaries in its 61 Å. The learned potential PET-MAD relaxed 4 shaken starts, and 4 in cells doubled in the plane. r²SCAN relaxed the ideal structure, the potential's lowest and a shake of the best, with the atoms and the cell's third vector free. No atom was added or removed. The plane waves faded out smoothly about a cutoff of 450 eV, with Gaussian smearing of 0.01 eV, and energies are taken to zero width. It was relaxed on 7×5×1 k-points, and its energy is on 12×8×1. The DFT code's search for lower electronic states ran on each final structure, and included magnetic ones. HSE06, PBEsol and LDA repeated it as single points on r²SCAN's structures, at 300, 300 and 300 eV. The structures were scaled by 0.994 for PBEsol and 0.983 for LDA, which brings the pure host to that functional's own volume. HSE06 took the coarser mesh, and its energies add r²SCAN's change from that to the finer one. TASK gave band edges alone. There is no spin–orbit coupling, and no vibration or temperature. Neighbours are listed out to 2.99 Å, or to 1.22 times the nearest one's distance if that is more.", "known_errors": "Boundaries of this sort haven't been checked against measurements. Cells half as long again moved 14 faults' energies by 1.2 mJ/m² (0.5%) on average, and at most by 9 (2.5%). A search with about three times the starts changed none of 19 boundaries drawn at random.", "fault_energy_mJ_per_m2": {"r2SCAN": 440, "HSE06": 427, "PBEsol": 438, "LDA": 496}, "agreement": "The methods agree on the sign. They span 69, or 15% of their mean size.", "band_edges": {"about": "These are one-electron levels of the repeated cell, with no exciton. Each shift is from the perfect crystal's edge, aligned by the atoms' potentials midway between faults, and a narrowing over the gap means that the bands overlap. r²SCAN looked for the edges at the crystal's valleys and along lines of the plane's zone, and the other functionals took its best k-points, which are in the cell's first two reciprocal vectors. A share is a level's within 4 Å of a fault's middle, where 27% of the atoms lie. A level that the fault binds weakly or repels depends on the faults' spacing. A shift away from the gap comes from the repetition, and a lone fault has none. Against 12 measured falls of an exciton's energy at stacking faults, HSE06's narrowing had a median error of 23% (0.03 eV). It was within 15% for six of seven faults in 4H-SiC and 78% too large for the (4,1) fault, and 31 to 52% too small in GaN, ZnO and GaAs. Other boundaries' levels weren't checked. Cells half as long again moved five narrowings by 0.02 eV (14%) on average, and more than doubled 3C-SiC's, which is polar.", "HSE06": {"perfect_gap_eV": 2.42, "narrowing_eV": 0.064, "last_filled_level": {"shift_eV": 0.104, "share_near_a_fault": 0.85, "k_in_the_plane": [0.0, 0.0]}, "first_empty_level": {"shift_eV": 0.04, "share_near_a_fault": 0.22, "k_in_the_plane": [0.0, 0.0]}}, "r2SCAN": {"perfect_gap_eV": 1.875, "narrowing_eV": 0.052, "last_filled_level": {"shift_eV": 0.093, "share_near_a_fault": 0.84, "k_in_the_plane": [0.0, 0.0]}, "first_empty_level": {"shift_eV": 0.041, "share_near_a_fault": 0.22, "k_in_the_plane": [0.0, 0.0]}}, "TASK": {"perfect_gap_eV": 2.937, "narrowing_eV": 0.064, "last_filled_level": {"shift_eV": 0.106, "share_near_a_fault": 0.85, "k_in_the_plane": [0.0, 0.0]}, "first_empty_level": {"shift_eV": 0.042, "share_near_a_fault": 0.21, "k_in_the_plane": [0.0, 0.0]}}, "agreement_on_the_narrowing": "The methods agree on the sign. They span 0.012, or 20% of their mean size."}, "at_the_fault_r2SCAN": {"energy_for_each_cell_of_the_plane_meV": 624.2, "area_of_that_cell_ang2": 22.71, "on_the_coarser_mesh_mJ_per_m2": 440, "expansion_along_the_normal_ang": 0.313, "nearest_inequivalent_atoms": [{"element": "Zn", "height_ang": -5.18, "neighbours_ang": "3 Se at 2.452, 1 Se at 2.454", "bader_charge_e": 0.84}, {"element": "Se", "height_ang": -5.15, "neighbours_ang": "3 Zn at 2.454, 1 Zn at 2.465", "bader_charge_e": -0.84}, {"element": "Se", "height_ang": -3.19, "neighbours_ang": "1 Zn at 2.413, 2 Zn at 2.438, 1 Zn at 2.454", "bader_charge_e": -0.82}, {"element": "Zn", "height_ang": -3.14, "neighbours_ang": "2 Se at 2.438, 1 Se at 2.447, 1 Se at 2.465", "bader_charge_e": 0.84}, {"element": "Zn", "height_ang": -1.34, "neighbours_ang": "1 Se at 2.413, 2 Se at 2.440, 1 Se at 2.590", "bader_charge_e": 0.84}, {"element": "Se", "height_ang": -1.11, "neighbours_ang": "2 Zn at 2.440, 1 Zn at 2.447, 1 Zn at 2.590", "bader_charge_e": -0.86}]}, "starts_on_the_coarser_mesh_r2SCAN": [{"start": "the ideal structure", "atoms": 60, "energy_mJ_per_m2": 440, "sideways_move_from_the_ideal_ang": 0.65, "ended": "as the one given"}, {"start": "the potential's lowest", "atoms": 60, "energy_mJ_per_m2": 440, "sideways_move_from_the_ideal_ang": 0.65}, {"start": "a shake of the best", "atoms": 60, "energy_mJ_per_m2": 440, "sideways_move_from_the_ideal_ang": 0.66}], "perfect_crystal_r2SCAN": {"space_group": "F-43m (216)", "unstrained_cell_to_which_the_indices_refer": {"a_ang": 5.667, "b_ang": 5.667, "c_ang": 5.667, "alpha": 90.0, "beta": 90.0, "gamma": 90.0}, "bulk_modulus_at_fixed_shape_and_sites_GPa": 65, "unstrained_gap_eV": 1.88, "atoms": [{"element": "Zn", "neighbours_ang": "4 Se at 2.454", "bader_charge_e": 0.84}, {"element": "Se", "neighbours_ang": "4 Zn at 2.454", "bader_charge_e": -0.84}]}, "structure_r2SCAN": {"space_group": "Pmmn (59)", "cell_ang": [[4.007, 0.0, 0.0], [0.0, 5.667, 0.0], [0.0, 0.0, 60.729]], "atoms_ang": ["Zn 2.003 3.161 0.677", "Se 0.000 4.578 0.680", "Zn 0.000 0.328 2.684", "Se 2.003 1.745 2.681", "Zn 2.003 3.164 4.680", "Se 0.000 4.581 4.690", "Zn 0.000 0.328 6.698", "Se 2.003 1.746 6.681", "Zn 2.003 3.167 8.676", "Se 0.000 4.582 8.706", "Zn 0.000 0.344 10.714", "Se 2.003 1.733 10.667", "Zn 2.003 3.281 12.518", "Se 0.000 4.654 12.751", "Se 2.003 2.429 14.964", "Zn 0.000 3.802 15.197", "Se 0.000 -0.316 17.048", "Zn 2.003 1.073 17.001", "Se 2.003 2.501 19.009", "Zn 0.000 3.916 19.039", "Se 0.000 -0.329 21.033", "Zn 2.003 1.088 21.016", "Se 2.003 2.502 23.025", "Zn 0.000 3.919 23.034", "Se 0.000 -0.328 25.034", "Zn 2.003 1.088 25.031", "Se 2.003 2.505 27.035", "Zn 0.000 3.922 27.038", "Se 0.000 -0.327 29.040", "Zn 2.003 1.090 29.040", "Se 2.003 2.505 31.044", "Zn 0.000 3.922 31.042", "Se 0.000 -0.328 33.045", "Zn 2.003 1.088 33.049", "Se 2.003 2.502 35.055", "Zn 0.000 3.919 35.045", "Se 0.000 -0.329 37.046", "Zn 2.003 1.088 37.063", "Se 2.003 2.501 39.070", "Zn 0.000 3.916 39.041", "Se 0.000 -0.316 41.031", "Zn 2.003 1.073 41.079", "Se 2.003 2.429 43.115", "Zn 0.000 3.802 42.883", "Zn 2.003 3.281 45.561", "Se 0.000 4.654 45.328", "Zn 0.000 0.344 47.365", "Se 2.003 1.733 47.412", "Zn 2.003 3.167 49.403", "Se 0.000 4.582 49.373", "Zn 0.000 0.328 51.381", "Se 2.003 1.746 51.398", "Zn 2.003 3.164 53.399", "Se 0.000 4.581 53.389", "Zn 0.000 0.328 55.395", "Se 2.003 1.745 55.399", "Zn 2.003 3.161 57.402", "Se 0.000 4.578 57.399", "Zn 0.000 0.327 59.404", "Se 2.003 1.743 59.404"]}, "run_times": ["r²SCAN relaxation of the perfect crystal, in the DFT code (2 atoms): 9 s on 8 vCPUs (AMD EPYC).", "a search of a boundary's structures on the learned potential PET-MAD (60 atoms): 81 s on 16 vCPUs (AMD EPYC).", "r²SCAN relaxation of a fault, with single points of it and of the perfect crystal, in the DFT code (60 atoms): 2,116 s on 16 vCPUs (AMD EPYC).", "HSE06 single points on r²SCAN's structures, in the DFT code (60 atoms): 1,395 s on 16 vCPUs (Intel Xeon 6975P-C).", "PBEsol search for the perfect crystal's volume, in the DFT code (2 atoms): 4 s on 8 vCPUs (AMD EPYC).", "PBEsol single points on r²SCAN's structures, in the DFT code (60 atoms): 346 s on 16 vCPUs (Intel Xeon 6975P-C).", "LDA search for the perfect crystal's volume, in the DFT code (2 atoms): 4 s on 8 vCPUs (AMD EPYC).", "LDA single points on r²SCAN's structures, in the DFT code (60 atoms): 239 s on 16 vCPUs (AMD EPYC 9755).", "TASK single points on r²SCAN's structures, in the DFT code (60 atoms): 414 s on 32 vCPUs (Intel Xeon)."]}